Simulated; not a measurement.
{"molecule": "SiCl2I", "what": "The cross section and rate for the ionisation of dichloroiodosilyl radical by electrons, with its polarisability, in the gas", "formula": "Cl2ISi", "about": "Each species is calculated as one molecule in vacuum, in its lowest form found. Molecules are chosen to fill series, and some have never been made.", "series": ["The ions of MCl2I, in the gas", "The ions of SiIX2, in the gas", "The ions of SiCl2X, in the gas", "The ions of SiClₙI, in the gas", "The ions of SiCl₃₋ₙIₙ, in the gas", "The ions of SiCl2Iₙ, in the gas"], "method": {"structure": "The lowest form found of the neutral, a doublet, from starts that the learned potential OrbMol-v2 proposed. It was relaxed in ωB97X-D3(BJ), in PySCF.", "cross_section": "The binary-encounter-Bethe (BEB) model of Kim and Rudd (Phys. Rev. A 50, 3954), a formula with no fitted constant, on the binding and kinetic energies of Hartree–Fock orbitals from PySCF 2.15.1. Those are in def2-TZVP. The level with the largest share (89%) of the orbital that ωB97X-D3(BJ)'s ion lacks is moved to ωB97M-V's vertical ionisation energy, as is any that lies above that, and the others keep Hartree–Fock's energies, which are often too deep. The rates depend strongly on those levels, so they're rougher than the peak. It's the total over all the ions that a collision gives, but leaves out excitation followed by autoionisation. Orbitals of like energies are listed together. Atoms beyond Ne have that basis uncontracted, and SBKJC core potentials, after Huo and Kim (Chem. Phys. Lett. 319, 576). Ionisation from those cores is left out.", "on_G₀W₀'s_levels": "The same sum, on ωB97X-D3(BJ)'s orbitals in that basis, with their binding energies from PySCF's G₀W₀ (density-fitted, by analytic continuation), and with no level moved. Each estimates a band of the photoelectron spectrum, without spin–orbit coupling, though beyond about 20 eV a real band often breaks up into satellites. Levels that DFT puts deeper than 40 eV only keep DFT's energies, and are marked so. A level's make-up is Löwdin's, in the free atoms' orbitals. Each spin has levels of its own, which only roughly stand for the ion's multiplets.", "dipole_and_polarisability": "ωB97M-V without its VV10 term, in PySCF, with all electrons in x2c-TZVPPall and diffuse functions. The polarisability is the electronic part alone, from the dipole in small static fields."}, "checks_against_measurements": ["On 13 measured peak cross sections of main-group molecules (etchants, CO2 and halides of Si, Ga, Ge and Sn), BEB on Hartree–Fock's levels is off by a mean of 1.54 Å² (20.6%), and it misses the limits that were set beforehand (20% in values, 50% in their differences, and 85% of those with the right sign). Its mean signed error is -9.8%, and its largest is 3.71 Å². Its differences between related molecules are 38% off, and 10 of the 11 that are clearly not zero have the right sign. On those 13, BEB on G₀W₀'s levels is off by 22.7%, and misses the limits too. On 7 more (alcohols, oxides of nitrogen and C2H2), which are too few to judge, the two are off by 12.5% and 20.6%, or 16.1% and 19.5% with a rough value for SiMe4.", "The rates, and the cross sections away from the peak, aren't checked.", "On 240 measured photoelectron bands up to 20 eV, of 50 small closed-shell molecules with no metal (matched in order), G₀W₀ is off by a mean of 0.24 eV (1.6%) and at most 1.0 eV, which passes the limit of 3% that was set beforehand. On 58 measured first bands of closed shells, many with heavy atoms, G₀W₀ is off by a mean of 0.15 eV (1.3%) and at most 0.5 eV, which passes the limit of 3% that was set beforehand. Radicals' aren't checked.", "On 16 measured polarisabilities (of hydrides, halides, three metallocenes and OsO4), ωB97M-V is off by a mean of 0.31 Å³ (3.6%), which passes the limit of 6% that was set beforehand, as do its trends. It had no case like this one, so this counts as unchecked."], "vertical_ionisation_energy_eV": {"ωB97M-V": 8.58, "PBE0-D3(BJ)": 8.71, "r²SCAN-D4": 8.69, "B2GP-PLYP-D3(BJ)": 8.61, "CCSD(T)": 8.6}, "Hartree–Fock_orbitals_[binding_eV,kinetic_eV,electrons]": [[9.7, 17.4, 1, "moved to the ionisation energy"], [10.7, 14.0, 3], [11.1, 15.0, 1], [12.5, 19.1, 1], [12.9, 24.3, 2], [13.1, 20.2, 1], [13.4, 22.8, 2], [14.0, 20.5, 1], [14.7, 18.5, 3], [15.3, 22.1, 1], [15.7, 22.2, 1], [18.2, 17.1, 1], [19.1, 15.5, 1], [25.1, 10.0, 2], [30.2, 14.9, 2], [31.0, 13.0, 2]], "BEB_cross_section_Å²": {"10 eV": 0.192, "12 eV": 0.836, "15 eV": 2.65, "20 eV": 6.22, "30 eV": 10.6, "50 eV": 13.6, "70 eV": 13.8, "100 eV": 12.9, "200 eV": 9.67, "500 eV": 5.41, "1000 eV": 3.21}, "its_peak": {"eV": 62, "Å²": 13.9}, "BEB_rate_coefficient_for_Maxwellian_electrons_m³_per_s": {"kT = 2 eV": {"value": 4.8e-16, "with_the_methods'_highest_and_lowest_ionisation_energies": [4.6e-16, 4.8e-16]}, "kT = 3 eV": {"value": 3.6e-15, "with_the_methods'_highest_and_lowest_ionisation_energies": [3.6e-15, 3.6e-15]}, "kT = 5 eV": {"value": 2.2e-14, "with_the_methods'_highest_and_lowest_ionisation_energies": [2.2e-14, 2.2e-14]}, "kT = 10 eV": {"value": 1.1e-13, "with_the_methods'_highest_and_lowest_ionisation_energies": [1.1e-13, 1.1e-13]}}, "on_G₀W₀'s_levels": {"G₀W₀_levels_[binding_eV,kinetic_eV,electrons,make-up]": [[9.0, 18.1, 1, "30% Si 3p, 25% I 5p"], [10.4, 14.7, 3, "88% I 5p"], [10.7, 15.0, 1, "81% I 5p"], [12.0, 20.1, 1, "55% Cl 3p, 36% I 5p"], [12.2, 24.4, 2, "96% Cl 3p"], [12.4, 21.7, 2, "80% Cl 3p"], [12.7, 22.8, 1, "95% Cl 3p"], [13.2, 19.8, 1, "81% Cl 3p"], [13.7, 18.2, 2, "64% Cl 3p"], [13.9, 17.5, 1, "51% Cl 3p, 24% I 5p"], [14.6, 22.1, 2, "80% Cl 3p"], [17.0, 16.6, 1, "48% Cl 3p, 25% Si 3s"], [17.4, 15.6, 1, "42% Cl 3p, 31% Si 3s"], [21.9, 10.3, 2, "80% I 5s"], [25.5, 15.0, 2, "86% Cl 3s"], [26.3, 12.9, 2, "77% Cl 3s"]], "BEB_cross_section_Å²": {"10 eV": 0.123, "12 eV": 0.895, "15 eV": 3.2, "20 eV": 7.12, "30 eV": 11.9, "50 eV": 15.0, "70 eV": 15.2, "100 eV": 14.1, "200 eV": 10.5, "500 eV": 5.82, "1000 eV": 3.45}, "its_peak": {"eV": 61, "Å²": 15.3}, "BEB_rate_coefficient_for_Maxwellian_electrons_m³_per_s": {"kT = 2 eV": 5.2e-16, "kT = 3 eV": 4.1e-15, "kT = 5 eV": 2.5e-14, "kT = 10 eV": 1.2e-13}, "agreement": "Its first level, at 8.96 eV, is 4% above ωB97M-V's vertical ionisation energy without its spin–orbit shift. Its peak is 10% above that on Hartree–Fock's levels, and its rate at kT = 3 eV is 14% above theirs."}, "in_ωB97M-V": {"dipole_moment_D": 0.6, "mean_polarisability_Å³": 13.7}, "atoms_in_ωB97X-D3(BJ)_Å": "Si 0.000 0.000 0.000; Cl -1.331 1.034 1.155; Cl 0.029 0.842 -1.861; I 2.199 0.106 0.984", "run_times": ["ωB97X-D3(BJ) relaxations of a neutral species, with its vibrations, and its single points in four functionals and with spin–orbit coupling, and its ions at that structure, its Hartree–Fock orbitals and its dipole in small fields, in PySCF (4 atoms): 338 s on 4 vCPUs (AMD EPYC).", "ωB97X-D3(BJ) single points of a neutral and its cation, with the neutral's Hartree–Fock orbitals and G0W0 levels, in PySCF (4 atoms): 44 s on 4 vCPUs (AMD EPYC)."]}